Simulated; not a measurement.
{"formula": "TlF3", "space_group": "Im-3", "property": "electric field gradients and quadrupole couplings", "method": {"name": "r²SCAN", "program": "dft", "known_error": "In our tests on 74 crystals, 83 quadrupole couplings of various elements lay typically 10% from the measured ones, and within 25% four times in five, though small ones can be far off."}, "notes": ["The gradients are for atoms at rest. Vzz is the tensor's principal value of largest size.", "Spin–orbit coupling is left out, which can move the gradients at and beside Tl. In our tests it moved some heavy elements' by next to nothing, and Bi's in Bi₂Se₃ by over half.", "We haven't compared a gradient at Tl with measurement, so the known error doesn't cover it.", "The remaining notes are on the crystal's structure and ground state.", "The gap of a halide in r²SCAN is typically 25 to 35% too narrow, by our tests."], "values": {"sites": {"Tl": {"Vzz_1e21_V_per_m2": -0.197, "asymmetry": 0.0}, "F": {"Vzz_1e21_V_per_m2": 15.4, "asymmetry": 0.23, "Vzz_axis": "along ⟨100⟩"}}}, "structure": {"cell": {"a": 8.243}, "sites": [["Tl", "8c", 0.25, 0.25, 0.25], ["F", "24g", 0, 0.188, 0.3008]], "relaxed_in": "r²SCAN", "starting_structure": "a calculated one from the Open Quantum Materials Database"}, "ground_state": {"method": "r²SCAN", "program": "dft", "energy_above_hull_meV_per_atom": 51, "magnetic_order": "none"}, "notes_on_the_results": {"notes": ["By Löwdin's projections, F's p orbital along the axis of Vzz holds 1.71 electrons, and the two across it 1.94 each on average. These counts move charge from anions to cations, so they compare only between sites with like neighbours, and to about 0.03 electron. In our tests such counts followed large changes of a gradient, but not always those of about 10%.", "The remaining notes are on the crystal's structure and ground state.", "The crystal lies 51 meV per atom above another structure of this formula, a measured one (COD 1523805) in space group Pnma."]}, "run_times": {"this_property": ["r²SCAN single point with electric field gradients (16 atoms, 6×6×6 k-mesh): 14 s on 4 vCPUs (Intel Xeon).", "r²SCAN single point (16 atoms, 6×6×6 k-mesh): 19 s on 4 vCPUs (Intel Xeon).", "Together these used 2.2 vCPU-minutes."]}}